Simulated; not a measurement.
{"formula": "SnGe2F6", "space_group": "C2/c", "property": "lattice thermal conductivity", "of": {"temperature_K": 300}, "method": {"name": "harmonic phonons by finite displacements in r²SCAN+rVV10", "program": "Our DFT code for the forces and phonopy 4.13 for the interpolation, with our own scripts for the force constants and sums", "known_error": "In our tests of r²SCAN, 11 of 136 crystals with a measured structure had an imaginary mode, and in 7 crystals whose lowest mode was at 20i to 73i cm⁻¹, VASP's lay within 9 cm⁻¹ of it."}, "notes": ["Wavevectors q are in the reciprocal axes of the conventional cell. After ≡ comes the shortest equivalent one.", "The values leave out spin–orbit coupling.", "The remaining notes are on the crystal's structure and ground state.", "The gap of a halide in r²SCAN+rVV10 is typically 25 to 35% too narrow, by our tests."], "caution": "Some of these results are doubtful; see the notes after them.", "structure": {"cell": {"a": 10.652, "b": 9.67, "c": 7.577, "beta": 132.75}, "sites": [["Sn", "4e", 0, 0.1089, 0.25], ["Ge", "8f", 0.1555, 0.3749, 0.0901], ["F", "8f", 0.1058, 0.0701, 0.7139], ["F", "8f", 0.2062, 0.4032, 0.3788], ["F", "8f", 0.2293, 0.1965, 0.183]], "relaxed_in": "r²SCAN+rVV10", "starting_structure": "a calculated one from the Alexandria database"}, "values": {"conductivity_W_per_m_K": null}, "ground_state": {"method": "r²SCAN+rVV10", "program": "our DFT code", "energy_above_hull_meV_per_atom": 81, "magnetic_order": "none"}, "notes_on_the_results": {"notes": ["No conductivity was calculated, since the Boltzmann equation needs every phonon to be real.", "There are imaginary modes at 1 of the 6 wavevectors that were calculated. The lowest calculated mode is 15i cm⁻¹ at the zone-boundary point q = (1, 0, 0) ≡ (0, 1, 0). It has 42% of its kinetic energy on F, 37% on Sn and 20% on Ge. F moves furthest. So the crystal would probably distort at 0 K, unless zero-point motion prevents it. Heat can make such a structure stable, which harmonic phonons can't show.", "The remaining notes are on the crystal's structure and ground state.", "Started from a learned potential's guess instead, DFT relaxes the crystal into another form, with space group C2/c and 17.38 Å³ per atom, which is 10 meV per atom lower, and which the energy above the hull doesn't count."]}, "run_times": {"this_property": ["Our DFT code, r²SCAN+rVV10 single point (18 atoms, 4×4×4 k-mesh): 19 s on 4 vCPUs (AMD EPYC).", "Our DFT code, r²SCAN+rVV10 single point, 125 runs: from 8 s (18 atoms, 4×4×4 k-mesh) to 42 s (36 atoms, 32 k-points) on 16 vCPUs, summing to 39 min.", "Our DFT code, r²SCAN DFPT permittivity and Born charges with their ground state (18 atoms, 32 k-points, further k-points of its own for the field's response): 14 s on 16 vCPUs (AMD EPYC).", "phonopy, phonon spectrum and thermal properties from given force constants (18 atoms): 9 s on 4 vCPUs (AMD EPYC).", "phonopy, phonon density of states from given force constants (18 atoms): 4 s on 4 vCPUs (AMD EPYC).", "Together these used 11 vCPU-hours."]}}